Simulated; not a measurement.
{"formula": "Zn3P2", "space_group": "P4_2/nmc", "property": "the gap in a hybrid made for molecules, with unscreened exchange at long range", "method": {"name": "a long-range corrected hybrid, starting from the crystal as relaxed in r²SCAN", "program": "dft", "settings": {"hybrid": "CAM-B3LYP"}, "run_in": "CAM-B3LYP", "as_run": ["The DFT code calculated the crystal as relaxed in r²SCAN, with no atom moved, in CAM-B3LYP, which has 19% exact exchange at short range and 65% at long range, with parameters fitted to molecules."], "in_general": "CAM-B3LYP (Yanai et al., 2004) and LC-ωPBE (Vydrov and Scuseria, 2006) lack a crystal's screening. Spin–orbit coupling and zero-point motion are left out. Allowing for those, in our tests CAM-B3LYP's gaps were 1 to 3 eV too wide in semiconductors and main-group oxides, and LC-ωPBE's 4 to 5, reaching 5 and 7 with partly filled d shells. CAM-B3LYP was within about 1 eV in alkali halides and alkaline-earth fluorides. The DFT code gives the levels and the moments. Our own scripts find the band edges, taking levels between the k-mesh's points from a like hybrid of shorter range."}, "notes": ["The DFT code calculated the crystal as relaxed in r²SCAN, with no atom moved, in CAM-B3LYP, which has 19% exact exchange at short range and 65% at long range, with parameters fitted to molecules."], "values": {"band_gap_by_CAM-B3LYP_in_eV": 3.48}, "structure": {"origin_choice": 2, "cell": {"a": 8.03, "c": 11.336}, "sites": [["Zn", "8g", 0.25, 0.0335, 0.1354], ["Zn", "8g", 0.25, 0.5029, 0.3972], ["Zn", "8g", 0.25, 0.5336, 0.8568], ["P", "4c", 0.75, 0.25, 0.0029], ["P", "4d", 0.25, 0.25, 0.4957], ["P", "8f", 0.0038, 0.9962, 0.25]], "relaxed_in": "r²SCAN", "starting_structure": "a measured one from the Crystallography Open Database"}, "notes_on_the_results": {"notes": ["Band gap (CAM-B3LYP): 3.48 eV, direct, at Γ. r²SCAN's own gap is 0.68 eV, and direct."]}, "run_times": {"this_calculation": ["CAM-B3LYP single point (40 atoms, 3×3×3 k-mesh): 1.8 min on 32 vCPUs (AMD EPYC).", "The DFT code, double-range-separated hybrid single point with band energies (40 atoms, 3×3×3 k-mesh, bands at 3 k-points): 6.0 min on 32 vCPUs (Intel Xeon).", "Together these used 4.2 vCPU-hours."]}}